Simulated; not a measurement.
{"formula": "CaAuAl", "space_group": "Pnma", "property": "optical response and colour of a metal", "method": {"name": "r²SCAN", "program": "dft", "known_error": "In our tests on 21 metals, its reflectance near 633 nm missed the measured one by 4 percentage points in the median, but by 19 to 28 in copper, TiN and AuAl₂, and in an earlier test by 38 in VN."}, "notes": ["The spectrum is that of independent particles, without local fields or spin–orbit coupling. The free electrons' damping isn't calculated, but taken as 0.1 eV. The transitions between bands are smeared by 0.1 eV, and their lifetimes, which would smooth peaks and dips, are left out.", "A reflectance is a flat surface's at normal incidence, and the colour is that of its mirror reflection in daylight. They and ε are means over polarisations. The film is free-standing and has that mean ε, and the sunlight is AM1.5G. The sphere is far smaller than the wavelength, and a value for a range is a mean over photon energy. The dip is the lowest clear local minimum from 390 to 750 nm, and its place is only rough.", "r²SCAN puts the filled d bands of Au too high, so any transitions from them begin too low, in a true metal by some tenths of an eV.", "The lowest plasmon is taken as the first energy at which ε₁ rises through zero with an ε₂ under 2, or under 5 if that zero is sharp. The strongest peak of energy loss can lie far higher. Over 8 eV ε₁ often grazes zero, so the plasmon can be many eV wide, and another zero could have counted. Its energy hasn't been tested against measurement."], "values": {"unscreened_plasma_energy_of_free_electrons_eV": 4.03, "least_unscreened_plasma_energy_over_polarisations_eV": 3.45, "polarisation_of_plasmon_and_onset": "along b", "lowest_plasmon_eV": 12.63, "interband_onset_eV": null, "reflectance_percent": {"450 nm": 56, "550 nm": 51, "633 nm": 52, "650 nm": 55}, "permittivity_at_633_nm": {"ε1": -3.6, "ε2": 12}, "dip_in_reflectance": {"wavelength_nm": 530, "reflectance_percent": 51}, "interband_ε2": {"0.5 eV": 49, "0.75 eV": 56, "1 eV": 42, "1.25 eV": 31, "1.5 eV": 24, "2 eV": 12, "3 eV": 11, "5 eV": 4.6}, "plasmonic_quality_−ε1/ε2_at_633_nm": 0.3, "colour_CIELAB": {"L*": 77, "a*": 3, "b*": -4, "C*": 5}, "sunlight_absorbed_by_an_opaque_piece_percent": 37, "daylight_through_a_10_nm_film_percent": 31, "width_of_hyperbolic_range_eV": 0.0, "absorption_of_a_small_sphere_in_water_um2_per_um3": {"400 to 700 nm": 19, "700 to 1350 nm": 5.2}, "mean_interband_ε2_from_800_to_2500_nm": 41}, "structure": {"cell": {"a": 7.288, "b": 4.511, "c": 7.755}, "sites": [["Ca", "4c", 0.0162, 0.25, 0.1808], ["Au", "4c", 0.291, 0.25, 0.884], ["Al", "4c", 0.1513, 0.25, 0.5663]], "relaxed_in": "r²SCAN", "starting_structure": "a calculated one from the Materials Project"}, "ground_state": {"method": "r²SCAN", "program": "dft", "energy_above_hull_meV_per_atom": 0, "magnetic_order": "none"}, "notes_on_the_results": {"notes": ["The free electrons' plasma energy is 4.03 eV (3.5 along a, 4.5 along b and 4.1 along c). The plasmon is given for light polarised along b, where the crystal conducts best. That polarisation's ε₁ first rises through zero at 1.92 eV, but with an ε₂ of 9.4 that is too damped to count as a plasmon. The lowest zero that is sharp, or has little loss, is the plasmon at 12.63 eV.", "Up to 8 eV, the mean ε₂ of the transitions between bands has local peaks of 56 at 0.7 eV, 15 at 2.6 eV and 5.5 at 5.6 eV. For light polarised along b, the ε₂ of the transitions between bands is already over 1 at 0.3 eV, the lowest energy that is looked at, so no onset is given. A clear window, in which it stays under 1 just above the plasmon, is looked for only where the plasmon lies under 5 eV.", "At 633 nm, by axis, ε is −6.7 + 14i along a, 1.6 + 9.9i along b and −5.7 + 12i along c. Depending on the polarisation, it reflects 59% along a, 39% along b and 57% along c, a contrast of 20 points.", "Between 0.5 and 5 eV, a small sphere of it in water absorbs with its most prominent peak at 3.88 eV, where its cross-section for each volume is 94 μm² per μm³ and ε is −3.7 + 3.6i for the polarisation that absorbs most. The sphere's plasmon needs ε₁ near −3.5 and a small ε₂.", "From 4.44 eV to 5.75 eV, ε₁ is negative for one polarisation and positive for another, and that is the widest of several such stretches. But to count as hyperbolic it has to be larger in size than ε₂ in both, and no such range is 0.05 eV wide. Within that stretch it comes nearest at 4.90 eV, where ε is 0.93 + 4.1i along a, −0.13 + 5.4i along b and −0.90 + 4.0i along c."]}, "run_times": {"this_property": ["r²SCAN single point with independent-particle optics (12 atoms, 224 k-points, 93 empty bands): 33 min on 4 vCPUs (AMD EPYC)."]}}